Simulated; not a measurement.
{"series": "Gd on Zr's site in different crystals", "what_changes": "the host, in order of its band gap", "about": "These values are gathered from the members' own records, and the series may have further members that aren't given here. A pair of members is compared in the methods that have both. The methods disagree on it if two put it in opposite orders, each by more than any stated margin, and it's otherwise too close to tell if one is within that margin. Signs are counted likewise. A percentage is null where the mean size is within the margin. Agreement between methods doesn't show that they're right.", "quantities": [{"quantity": "formation energy from the elements at 0 K, with the Fermi level in mid-gap, in eV", "methods_and_checks": ["The guest comes from its element at 0 K, and any atom that it replaces returns to its own, so no compound limits their chemical potentials. The Fermi level is in the middle of HSE06's gap, and each method has its own lowest charge there. The elements have r²SCAN's structures and magnetic orders in each method, but for weak moments and moves worth under 0.05 eV, and any change that r²SCAN found in a larger supercell is added in each. Unless it's noted otherwise, the r²SCAN and rev-vdW-DF2 values are VASP's, shifted by our DFT code's difference from it on single points in r²SCAN. The HSE06 value comes from the same code and supercells as its levels, with no dispersion forces. The rev-vdW-DF2 value comes from single points in VASP on r²SCAN's structures and spins, at each charge within 0.5 eV of the lowest in r²SCAN. HSE06's and rev-vdW-DF2's formation energies haven't been checked against measurements."], "members": [{"member": "PbZrO3 (Pbam)", "note": "HSE06's value rests on elemental Zr, and a hybrid is poorly suited to a metal with partly filled d bands. The shift of VASP's values is 0.26 eV upwards. The 4f electrons of Gd are held in the core, in the metal too, which may move all these values alike by some tenths of an eV. The host is probably unstable at 0 K. Its 4f electrons are held in the core.", "r²SCAN": 1.35, "HSE06": 1.35, "rev-vdW-DF2": 1.28}, {"member": "ZrO2 (P2_1/c)", "note": "HSE06's value rests on elemental Zr, and a hybrid is poorly suited to a metal with partly filled d bands. The shift of VASP's values is 0.28 eV upwards. The 4f electrons of Gd are held in the core, in the metal too, which may move all these values alike by some tenths of an eV. Its 4f electrons are held in the core.", "r²SCAN": 1.32, "HSE06": 1.34, "rev-vdW-DF2": 1.2}, {"member": "HfZrO4 (Cmmm)", "note": "HSE06's value rests on elemental Zr, and a hybrid is poorly suited to a metal with partly filled d bands. The shift of VASP's values is 0.38 eV upwards. The 4f electrons of Gd are held in the core, in the metal too, which may move all these values alike by some tenths of an eV. Its 4f electrons are held in the core.", "r²SCAN": 1.23, "HSE06": 1.27, "rev-vdW-DF2": 1.19}, {"member": "HfZrO4 (P-1)", "note": "HSE06's value rests on elemental Zr, and a hybrid is poorly suited to a metal with partly filled d bands. The shift of VASP's values is 0.35 eV upwards. The 4f electrons of Gd are held in the core, in the metal too, which may move all these values alike by some tenths of an eV. Its 4f electrons are held in the core.", "r²SCAN": 1.28, "HSE06": 1.35, "rev-vdW-DF2": 1.22}, {"member": "ZrO2 (Pca2_1)", "note": "HSE06's value rests on elemental Zr, and a hybrid is poorly suited to a metal with partly filled d bands. The shift of VASP's values is 0.27 eV upwards. The 4f electrons of Gd are held in the core, in the metal too, which may move all these values alike by some tenths of an eV. Its 4f electrons are held in the core.", "r²SCAN": 0.98, "HSE06": 1.0, "rev-vdW-DF2": 0.85}, {"member": "HfZrO4 (P2_1)", "note": "HSE06's value rests on elemental Zr, and a hybrid is poorly suited to a metal with partly filled d bands. The shift of VASP's values is 0.34 eV upwards. The 4f electrons of Gd are held in the core, in the metal too, which may move all these values alike by some tenths of an eV. Its 4f electrons are held in the core.", "r²SCAN": 0.91, "HSE06": 0.99, "rev-vdW-DF2": 0.85}, {"member": "ZrO2 (P4_2/nmc)", "note": "HSE06's value rests on elemental Zr, and a hybrid is poorly suited to a metal with partly filled d bands. The shift of VASP's values is 0.27 eV upwards. The 4f electrons of Gd are held in the core, in the metal too, which may move all these values alike by some tenths of an eV. Its 4f electrons are held in the core.", "r²SCAN": 0.99, "HSE06": 0.99, "rev-vdW-DF2": 0.86}, {"member": "ZrSiO4 (I4_1/amd)", "note": "HSE06's value rests on elemental Zr, and a hybrid is poorly suited to a metal with partly filled d bands. The shift of VASP's values is 0.27 eV upwards. The 4f electrons of Gd are held in the core, in the metal too, which may move all these values alike by some tenths of an eV. Its 4f electrons are held in the core.", "r²SCAN": 0.86, "HSE06": 0.82, "rev-vdW-DF2": 0.88}], "agreement": {"margin": 0.1, "all methods": {"on_each_member's_sign": {"agree": 8, "disagree": 0}, "on_each_pair's_order": {"agree": 16, "disagree": 0, "too_close_to_tell": 12}}, "HSE06 against r²SCAN": {"on_each_member's_sign": {"agree": 8, "disagree": 0}, "on_each_pair's_order": {"agree": 18, "disagree": 0, "too_close_to_tell": 10}, "mean_difference": 0.0238, "mean_absolute_difference_as_percent_of_the_mean_size": 3.0, "mean_absolute_difference_in_changes_between_members_as_percent_of_their_mean_size": 19.8}, "rev-vdW-DF2 against r²SCAN": {"on_each_member's_sign": {"agree": 8, "disagree": 0}, "on_each_pair's_order": {"agree": 16, "disagree": 0, "too_close_to_tell": 12}, "mean_difference": -0.0738, "mean_absolute_difference_as_percent_of_the_mean_size": 7.1, "mean_absolute_difference_in_changes_between_members_as_percent_of_their_mean_size": 25.5}}}, {"quantity": "the donor level, at which it stops being positive, in eV below the conduction-band bottom", "methods_and_checks": ["Each member is one guest atom in a supercell at one k-point, corrected for the cell's size, and usually by a larger cell in r²SCAN, which in narrow gaps has four. With VASP its structures were searched for in PBEsol and relaxed in r²SCAN, with rVV10 where that is named. The hybrids HSE06 and DD-RSH-CAM, in our DFT code, start mainly from those and from each other's, and r²SCAN's levels are set against HSE06's band edges, so the three aren't independent. Spin–orbit coupling is left out. Where an element has several sites, members may be on different ones. A value that isn't settled is left out, and the members' own records have further doubts. On 104 measured levels r²SCAN was 14% of the gap off on average, which passed our mark. It missed on 3d metals on a site and in Ge. On 105 measured levels HSE06 was 13% of the gap off on average, which passed our mark. It missed on 3d metals on a site, on interstitials and in Ge. On 98 measured levels DD-RSH-CAM was 16% of the gap off on average, which passed our mark. It missed on 3d metals on a site, on interstitials, in Ge, on single acceptors, on interstitial hydrogen and on 3d metals. The tests of the method as it's run here weren't blind: the calculation, and our rules for which values count, were refined after results on those cases had been seen, though nothing was fitted to them. In earlier blind tests against measurement, all three passed our mark on hydrogen and missed it on single donors, and r²SCAN passed it on 3d metals and missed it on single acceptors. A level in the gap is never negative, so the tally of signs says nothing here."], "members": [{"member": "ZrO2 (P2_1/c)", "note": "It is (+1/−1) in each method. Its 4f electrons are held in the core.", "r²SCAN": 4.42, "HSE06": 4.39, "DD-RSH-CAM": 4.75}, {"member": "HfZrO4 (Cmmm)", "note": "It is (+1/−1) in HSE06. It isn't settled in r²SCAN. Its 4f electrons are held in the core.", "HSE06": 4.92, "DD-RSH-CAM": 5.43}, {"member": "HfZrO4 (P-1)", "note": "It is (+1/−1) in HSE06 and DD-RSH-CAM. It rests on a trapped carrier's orbital in r²SCAN. Its 4f electrons are held in the core.", "r²SCAN": 4.72, "HSE06": 4.59, "DD-RSH-CAM": 4.96}, {"member": "ZrO2 (Pca2_1)", "note": "It is (+1/−1) in HSE06 and DD-RSH-CAM. It rests on a trapped carrier's orbital in r²SCAN. It rests on an O–O bond that is hardly bound to the guest, if at all, in DD-RSH-CAM. Its 4f electrons are held in the core.", "r²SCAN": 4.89, "HSE06": 4.72, "DD-RSH-CAM": 5.01}, {"member": "HfZrO4 (P2_1)", "note": "It is (+1/−1) in HSE06 and DD-RSH-CAM. It rests on a trapped carrier's orbital in r²SCAN. Its 4f electrons are held in the core.", "r²SCAN": 5.03, "HSE06": 4.88, "DD-RSH-CAM": 5.16}, {"member": "ZrO2 (P4_2/nmc)", "note": "It is (+1/−1) in each method. Its 4f electrons are held in the core.", "r²SCAN": 4.35, "HSE06": 4.21, "DD-RSH-CAM": 4.49}, {"member": "ZrSiO4 (I4_1/amd)", "note": "It is (+1/−1) in HSE06. None is counted, though there may be one, in r²SCAN. Its 4f electrons are held in the core.", "HSE06": 6.07, "DD-RSH-CAM": 6.66}], "agreement": {"margin": 0.05, "all methods": {"on_each_member's_sign": {"agree": 7, "disagree": 0}, "on_each_pair's_order": {"agree": 19, "disagree": 0, "too_close_to_tell": 2}}, "DD-RSH-CAM against HSE06": {"on_each_member's_sign": {"agree": 7, "disagree": 0}, "on_each_pair's_order": {"agree": 19, "disagree": 0, "too_close_to_tell": 2}, "mean_difference": 0.383, "mean_absolute_difference_as_percent_of_the_mean_size": 7.9, "mean_absolute_difference_in_changes_between_members_as_percent_of_their_mean_size": 21.2}, "r²SCAN against HSE06": {"on_each_member's_sign": {"agree": 5, "disagree": 0}, "on_each_pair's_order": {"agree": 10, "disagree": 0}, "mean_difference": 0.124, "mean_absolute_difference_as_percent_of_the_mean_size": 2.7, "mean_absolute_difference_in_changes_between_members_as_percent_of_their_mean_size": 18.0}}}, {"quantity": "the acceptor level, at which it turns negative, in eV above the valence-band top", "methods_and_checks": ["Each member is one guest atom in a supercell at one k-point, corrected for the cell's size, and usually by a larger cell in r²SCAN, which in narrow gaps has four. With VASP its structures were searched for in PBEsol and relaxed in r²SCAN, with rVV10 where that is named. The hybrids HSE06 and DD-RSH-CAM, in our DFT code, start mainly from those and from each other's, and r²SCAN's levels are set against HSE06's band edges, so the three aren't independent. Spin–orbit coupling is left out. Where an element has several sites, members may be on different ones. A value that isn't settled is left out, and the members' own records have further doubts. On 104 measured levels r²SCAN was 14% of the gap off on average, which passed our mark. It missed on 3d metals on a site and in Ge. On 105 measured levels HSE06 was 13% of the gap off on average, which passed our mark. It missed on 3d metals on a site, on interstitials and in Ge. On 98 measured levels DD-RSH-CAM was 16% of the gap off on average, which passed our mark. It missed on 3d metals on a site, on interstitials, in Ge, on single acceptors, on interstitial hydrogen and on 3d metals. The tests of the method as it's run here weren't blind: the calculation, and our rules for which values count, were refined after results on those cases had been seen, though nothing was fitted to them. In earlier blind tests against measurement, all three passed our mark on hydrogen and missed it on single donors, and r²SCAN passed it on 3d metals and missed it on single acceptors. A level in the gap is never negative, so the tally of signs says nothing here."], "members": [{"member": "ZrO2 (P2_1/c)", "note": "It is (+1/−1) in each method. Its 4f electrons are held in the core.", "r²SCAN": 0.79, "HSE06": 0.9, "DD-RSH-CAM": 1.58}, {"member": "HfZrO4 (Cmmm)", "note": "It is (+1/−1) in HSE06. It rests on a trapped carrier's orbital in r²SCAN. Its 4f electrons are held in the core.", "r²SCAN": 0.54, "HSE06": 0.44, "DD-RSH-CAM": 1.3}, {"member": "HfZrO4 (P-1)", "note": "It is (+1/−1) in HSE06 and DD-RSH-CAM. It rests on a trapped carrier's orbital in r²SCAN. Its 4f electrons are held in the core.", "r²SCAN": 0.77, "HSE06": 0.86, "DD-RSH-CAM": 1.56}, {"member": "ZrO2 (Pca2_1)", "note": "It is (+1/−1) in HSE06 and DD-RSH-CAM. It rests on a trapped carrier's orbital in r²SCAN. It rests on an O–O bond that is hardly bound to the guest, if at all, in DD-RSH-CAM. Its 4f electrons are held in the core.", "r²SCAN": 0.73, "HSE06": 0.8, "DD-RSH-CAM": 1.46}, {"member": "HfZrO4 (P2_1)", "note": "It is (+1/−1) in HSE06 and DD-RSH-CAM. It rests on a trapped carrier's orbital in r²SCAN. Its 4f electrons are held in the core.", "r²SCAN": 0.77, "HSE06": 0.86, "DD-RSH-CAM": 1.56}, {"member": "ZrO2 (P4_2/nmc)", "note": "It is (+1/−1) in each method. Its 4f electrons are held in the core.", "r²SCAN": 1.36, "HSE06": 1.5, "DD-RSH-CAM": 2.14}, {"member": "ZrSiO4 (I4_1/amd)", "note": "It is (+1/−1) in HSE06. It rests on a trapped carrier's orbital in r²SCAN. Its 4f electrons are held in the core.", "r²SCAN": 0.8, "HSE06": 0.38, "DD-RSH-CAM": 1.42}], "agreement": {"margin": 0.05, "all methods": {"on_each_member's_sign": {"agree": 7, "disagree": 0}, "on_each_pair's_order": {"agree": 11, "disagree": 2, "too_close_to_tell": 8}}, "HSE06 against r²SCAN": {"on_each_member's_sign": {"agree": 7, "disagree": 0}, "on_each_pair's_order": {"agree": 11, "disagree": 2, "too_close_to_tell": 8}, "mean_difference": -0.00286, "mean_absolute_difference_as_percent_of_the_mean_size": 17.7, "mean_absolute_difference_in_changes_between_members_as_percent_of_their_mean_size": 80.9}, "DD-RSH-CAM against r²SCAN": {"on_each_member's_sign": {"agree": 7, "disagree": 0}, "on_each_pair's_order": {"agree": 12, "disagree": 0, "too_close_to_tell": 9}, "mean_difference": 0.751, "mean_absolute_difference_as_percent_of_the_mean_size": 91.3, "mean_absolute_difference_in_changes_between_members_as_percent_of_their_mean_size": 25.2}}}]}